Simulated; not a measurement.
{"formula": "ScZr2Ru5Si2", "space_group": "P4/mbm", "property": "plasma frequency and Fermi velocity", "method": {"name": "r²SCAN", "program": "The DFT code and BoltzTraP2 26.3.1", "known_error": "In our tests on 28 metals, its plasma frequencies missed the measured ones by 13% in the median and were mostly too high, most of all in the magnets Fe and FeSn, at 1.7 and 2.6 times the measured."}, "notes": ["BoltzTraP2 interpolated the bands from 475 irreducible k-points. The sums over the Fermi surface are at 300 K, without spin–orbit coupling. The plasma frequency is Drude's, unscreened. All electrons are taken to have one mean free path λ, which isn't calculated. Correlations that make electrons heavier are left out."], "values": {"plasma_frequency_eV": 2.39, "rms_fermi_velocity_1e5_m_per_s": 3.31, "resistivity_times_mean_free_path_1e-16_ohm_m2": 30.1, "lowest_plasma_frequency_eV": 2.35, "highest_plasma_frequency_eV": 2.46, "resistivity_times_mean_free_path_along_best_axis_1e-16_ohm_m2": 26.4, "resistivity_times_mean_free_path_along_worst_axis_1e-16_ohm_m2": 32.4}, "structure": {"cell": {"a": 9.793, "c": 3.248}, "sites": [["Sc", "2a", 0, 0, 0], ["Zr", "4g", 0.174, 0.674, 0], ["Ru", "2c", 0, 0.5, 0.5], ["Ru", "8j", 0.069, 0.2128, 0.5], ["Si", "4g", 0.3733, 0.8733, 0]], "relaxed_in": "r²SCAN", "starting_structure": "a calculated one from the Alexandria database"}, "ground_state": {"method": "r²SCAN", "program": "dft", "energy_above_hull_meV_per_atom": 11, "magnetic_order": "none"}, "notes_on_the_results": {"notes": ["The plasma frequency is 2.35 eV in the ab plane and 2.46 along c, with a root mean square of 2.39. On their own k-mesh, these sums have 0.31 states per eV and atom at the Fermi level.", "The resistivity times λ is 32.4 × 10⁻¹⁶ Ω m² in the ab plane and 26.4 along c, with a harmonic mean of 30.1."]}, "run_times": {"this_property": ["r²SCAN single point with band energies, 7 runs (20 atoms, 144 k-points): from 24 s (bands at 84 k-points) to 1.9 min (bands at 320 k-points) on 16 vCPUs (Intel Xeon), summing to 6.7 min.", "BoltzTraP2, band interpolation and Boltzmann transport, 4 runs (20 atoms): from 5 s (11 bands, 36 irreducible k-points) to 10 s (14 bands, 475 irreducible k-points) on 4 vCPUs (AMD EPYC), summing to 25 s.", "Together these used 1.8 vCPU-hours."]}}